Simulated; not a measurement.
{"formula": "ZnInGaO4", "space_group": "R3m", "property": "point defect", "of": {"defect": "Sb on Ga's site"}, "method": {"name": "DD-RSH-CAM supercell at one k-point, with the atoms relaxed from where r²SCAN left them after a search in PBEsol, and corrected for its size, with r²SCAN's changes of energy in a larger supercell of 175 atoms", "program": "VASP 6.6.1, with our DFT code for the band gap and the permittivities, and pydefect 0.10.1 for the correction", "known_error": "This sort of defect wasn't checked systematically, but donors' levels deeper than 0.1 eV were 0.4 eV from measured ones on average, and anion vacancies' 0.2 eV; those tests had no larger supercell and no relaxation in the hybrid. This method failed a later check on impurities of many sorts, though it would have passed without the cases in Ge. It missed 6 of 24 measured levels, and we allowed at most a fifth. With each missed one put at a band edge, it was off by 19% of the gap on average, and a guess of mid-gap by 28%. That leaves out 82 more, which it hadn't settled or hadn't been run for. Of the 17 in hosts other than Ge it missed 3, and was off by 14%, against that guess's 25%."}, "notes": ["Charges from +2 to 0 were calculated, in a supercell of 63 atoms whose images lie 9.9 Å apart. There, at one mean-value k-point, away from Γ, VASP relaxed eleven defect structures with PBEsol, and then, with r²SCAN, the best at each charge that the defect held. A relaxation stops, often at its first step in the second functional, once it is predicted to gain under 4 meV more in the first or 8 meV in the second, and that gain is counted. One that runs out of steps may have up to 50 meV left. The size correction (after Kumagai and Oba) uses a static permittivity of 9.4 to 13.0 by axis.", "Only the nearest neighbours are listed, so longer bonds may be left out.", "In our tests on nine oxides of Zn, Cd or main-group metals, DD-RSH-CAM's gap was always wider than the measured one, by 0.7 eV on average. So this gap may be too wide, and levels may lie nearer one edge or both than is given.", "The remaining notes are on the crystal's structure and ground state.", "The gap of an oxide of Zn, Cd, In or tetravalent Sn in r²SCAN is often half the real one."], "caution": "Some of these results are doubtful; see the notes after them.", "structure": {"cell": {"a": 3.311, "c": 25.764}, "sites": [["Zn", "3a", 0, 0, 0], ["In", "3a", 0, 0, 0.2157], ["Ga", "3a", 0, 0, 0.4316], ["O", "3a", 0, 0, 0.0977], ["O", "3a", 0, 0, 0.3553], ["O", "3a", 0, 0, 0.5074], ["O", "3a", 0, 0, 0.9235]], "relaxed_in": "r²SCAN", "starting_structure": "a calculated one from the Materials Project"}, "values": {"host_band_gap_eV": 4.47, "stable_charges": null, "transition_levels": [{"charges": "+2/+1", "above_valence_band_eV": null, "below_conduction_band_eV": null}, {"charges": "+1/0", "above_valence_band_eV": null, "below_conduction_band_eV": null}]}, "ground_state": {"method": "r²SCAN", "program": "our DFT code", "energy_above_hull_meV_per_atom": 22, "magnetic_order": "none"}, "notes_on_the_results": {"notes": ["VASP then relaxed the perfect cell and four of the defect's structures in DD-RSH-CAM, on the same lattice. The perfect cell's atoms moved by up to 0.02 Å, which gained 0.05 eV, and the defect's structures were given the same moves beforehand. The valence-band top is the perfect cell's highest level, moved by r²SCAN's step from its k-point to the true top. The gap of 4.47 eV is DD-RSH-CAM's by our DFT code on r²SCAN's structure, plus the 0.05 eV by which relaxing widened it at the cell's k-point. DD-RSH-CAM's share of exact exchange falls from 100% at short range to 24% at long range, which is the inverse of the crystal's electronic permittivity, and is half way between at 0.3 Å.", "With r²SCAN, VASP also relaxed the states that are stable or nearly so in a larger supercell, of 175 atoms whose images lie 12.8 Å apart, and corrected them likewise. That changed their energies by 0.00 eV at +2, −0.02 eV at +1 and −0.09 eV at 0. DD-RSH-CAM wasn't run in that cell, and its energies at those charges are given the same changes.", "As the Fermi level rises through the gap, the defect's charge seems to go from +2 to +1, then 0. (+2/+1) isn't settled: at a charge of +1, the study in r²SCAN, with self-interaction taken out, traps its electron, and the hybrid binds it less than that study does, and by under 0.6 eV if at all, starting from a structure from that study. Whatever that state's energy, the charges +2 and 0 cross 3.99 eV above the valence-band top and 0.47 eV below the conduction-band bottom. (+1/0) isn't settled: at a charge of +1, the study in r²SCAN, with self-interaction taken out, traps its electron, and the hybrid binds it less than that study does, and by under 0.6 eV if at all, starting from a structure from that study. The charge of 0 may not be stable at all, since the state at a charge of +1 may lie lower. No negative state was found to be stable in the gap.", "Counting from the valence-band top, the study from r²SCAN's energies, in HSE06's gap of 3.0 eV, has (+2/+1) at 2.17 eV; (+1/0) unsettled at 2.99 eV. That puts (+2/+1) 0.84 eV below HSE06's conduction-band bottom. That study's energy at a charge of +1 isn't plain r²SCAN's, whose self-interaction tends to spread a carrier. The trapped electron's energy is taken from its orbital, as calculated in the same structure without that carrier. Not all of that study's levels are settled.", "At a charge of +2, it has 5 O at 1.89 to 1.93 Å, where Ga had 5 O at 1.91 to 1.96 Å. At a charge of 0, it has 5 O at 2.06 to 2.11 Å, where Ga had 5 O at 1.91 to 1.96 Å.", "The defect's own relaxation in DD-RSH-CAM gained 0.05 eV at +2 and 0.02 eV at 0. With self-interaction taken out, the study in r²SCAN traps an electron 0.84 eV from the conduction-band bottom, at a charge of +1. Methods can differ by half an eV or more on such a carrier, even on one structure.", "No run was made at a negative charge, since the search stops where PBEsol shows no level of the defect's own for more electrons, so such a state isn't ruled out.", "These further numbers aren't settled. A state at a charge of +1 isn't counted, since a carrier is bound less than in r²SCAN with its self-interaction taken out. If it is counted, then by DD-RSH-CAM's own states, at +2, +1 and 0, (+2/+1) lies 0.50 eV below the conduction-band bottom, and (+1/0) lies 0.45 eV below the conduction-band bottom.", "No functional gave this defect settled charges or levels, so there are none to compare.", "Across a series of dopants on Ga's site in this crystal, r²SCAN and HSE06 agree on the trend of the levels that both give as values. Among 9 dopants, 36 pairs of those levels have the same charges and lie at least 5% of the gap apart in some functional, and both put 36 of these pairs in the same order. That leaves out any level that one of them doesn't settle, on which they may agree less. On whether a dopant can turn positive, negative, both or neither anywhere in the gap, they agree for 14 of the 14 whose stable charges both give. DD-RSH-CAM has too few of those levels to be compared."]}, "run_times": {"this_property": ["Our DFT code, r²SCAN DFPT permittivity and Born charges with their ground state (7 atoms, 256 k-points, further k-points of its own for the field's response): 12 s on 16 vCPUs (AMD EPYC).", "Our DFT code, RPA@r²SCAN dielectric matrix at one q-point with its ground state (7 atoms, 16 k-points, 732 empty bands, 150 eV screening cutoff): 9 s on 4 vCPUs (AMD EPYC).", "Our DFT code, DD-RSH-CAM single point (7 atoms, 121 k-points): 15 s on 16 vCPUs (AMD EPYC).", "Our DFT code, DD-RSH-CAM's screened stand-in single point with band energies (7 atoms, 121 k-points, bands at 3 k-points): 36 s on 16 vCPUs (AMD EPYC).", "Our DFT code, r²SCAN single point (7 atoms, 121 k-points): 4 s on 4 vCPUs (AMD EPYC).", "Our DFT code, HSE06 single point with band energies (7 atoms, 121 k-points, bands at 3 k-points): 31 s on 16 vCPUs (AMD EPYC).", "Our DFT code, r²SCAN single point with band energies (7 atoms, 432 k-points, bands at 4 k-points): 5 s on 4 vCPUs (AMD EPYC).", "Our DFT code, r²SCAN DFPT Γ-point phonons, permittivity and Born charges with their ground state (7 atoms, 256 k-points, further k-points of its own for the field's response): 15 s on 16 vCPUs (AMD EPYC).", "pydefect, finite-size charge corrections, 20 runs: 1 to 5 s each on 4 vCPUs (AMD EPYC), summing to 46 s.", "Its runs, timed or not, include those on the perfect crystal, and the semilocal search for the defect's structures."]}}